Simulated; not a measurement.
{"formula": "Ce6Si4S17", "space_group": "P-1", "property": "a calculation that gave no result", "of": {"calculation": "small strains"}, "method": {"name": "small strains, for the crystal as relaxed in r²SCAN", "program": "The DFT code for the ground state"}, "notes": ["The remaining notes are on the crystal's structure and ground state.", "r²SCAN leaves the 4f electron of trivalent Ce at the Fermi level, which can make an insulator a metal. A partly filled 4f shell has several states in r²SCAN, and a calculation can end in one that is up to 0.1 eV per atom above the lowest.", "Beside the open 4f shell of trivalent Ce, Eu or Yb, the gap in r²SCAN usually opens at the 4f levels, and was 4 to 8 times too narrow in our tests on five oxides.", "r²SCAN can choose the wrong magnetic order, or give one to a crystal that really has none."], "caution": "The crystal's structure or ground state is in some doubt; see the notes after the results.", "structure": {"cell": {"a": 9.004, "b": 10.058, "c": 14.372, "alpha": 82.14, "beta": 86.82, "gamma": 89.3}, "sites": [["Ce", "2i", 0.0209, 0.2692, 0.4591], ["Ce", "2i", 0.0826, 0.5804, 0.1668], ["Ce", "2i", 0.1057, 0.8827, 0.8176], ["Ce", "2i", 0.3311, 0.9124, 0.342], ["Ce", "2i", 0.3686, 0.5671, 0.6759], ["Ce", "2i", 0.4472, 0.2376, 0.0009], ["Si", "2i", 0.231, 0.9384, 0.0985], ["Si", "2i", 0.2488, -0.0021, 0.5842], ["Si", "2i", 0.2513, 0.5589, 0.9241], ["Si", "2i", 0.2741, 0.5586, 0.3938], ["S", "2i", 0.0101, 0.8737, 0.1141], ["S", "2i", 0.0152, 0.9934, 0.6232], ["S", "2i", 0.0424, 0.6474, 0.9524], ["S", "2i", 0.0696, 0.6445, 0.7219], ["S", "2i", 0.1063, 0.7003, 0.3456], ["S", "2i", 0.1861, 0.4819, 0.5314], ["S", "2i", 0.2482, 0.1133, 0.1667], ["S", "2i", 0.2568, 0.3858, 0.8521], ["S", "2i", 0.2945, 0.8072, 0.5408], ["S", "2i", 0.2983, 0.4112, 0.3039], ["S", "2i", 0.3084, 0.1316, 0.4632], ["S", "2i", 0.3212, 0.9814, 0.9572], ["S", "2i", 0.3395, 0.4999, 0.0569], ["S", "2i", 0.3557, 0.0256, 0.7061], ["S", "2i", 0.3666, 0.7839, 0.1657], ["S", "2i", 0.3833, 0.7097, 0.8402], ["S", "2i", 0.4809, 0.6539, 0.3943]], "relaxed_in": "r²SCAN", "starting_structure": "a measured one from the Crystallography Open Database"}, "ground_state": {"method": "r²SCAN", "program": "dft", "energy_above_hull_meV_per_atom": 4, "magnetic_order": "ferrimagnetic", "kind_of_order_is_decided_in_this_method": false}, "notes_on_the_results": {"notes": ["It was stopped before it finished.", "The remaining notes are on the crystal's structure and ground state.", "The magnetic order is undecided, since the lowest states are too close to rank with confidence."]}, "run_times": {"this_calculation": ["r²SCAN relaxation in a fixed cell, with its SCF unconverged, 13 runs (54 atoms, 48 k-points, spin-polarised): 22 to 44 min each on 16 vCPUs, summing to 7.8 h.", "r²SCAN relaxation in a fixed cell, out of memory (54 atoms, 48 k-points, spin-polarised): 3 s on 32 vCPUs (Intel Xeon).", "r²SCAN relaxation in a fixed cell, 9 runs (54 atoms, 48 k-points, spin-polarised): from 1.9 h (3 steps) to 4.7 h (8 steps) on 32 vCPUs, summing to 31 h.", "Together these used 1119 vCPU-hours."]}}